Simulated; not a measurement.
{"formula": "Ca2YRuO6", "space_group": "P2_1/c", "property": "orbital make-up of the electronic states", "method": {"name": "r²SCAN, with Löwdin's projections of the states", "program": "our DFT code", "known_error": "In our tests on 61 crystals, our DFT code and VASP agreed within 0.05 eV on a centre and 1 point on a share nine times in ten, but another choice of orbitals often changes a share by 10 to 60% of itself, and typically moves a centre by 0.1 eV, or by 0.3 for an early metal's d and 0.7 for a metal's p."}, "notes": ["Our DFT code projects the states on free atoms' orbitals, made orthogonal by Löwdin's method, and our own script averages over energy, so counts and shares are approximate.", "A shell's centre is the mean energy of the middle 80% of its filled states, over all its element's atoms, and its marks are the means around their 10% and 90% points. Its count includes its share of the bonds, so a formally empty shell has one too.", "What a shell has below the lowest energy that is counted, as in the 2s bands of N, O and F, is left out, so its count can be short.", "Energies are from the valence-band top, and states are counted down to −12 eV. A shell may have gaps between its marks, so its centre is a mean and needn't be a level. Weight in a distant band can pull a mark far out, and the centre too.", "The shares of the highest filled and the lowest empty state are means over any states that are degenerate with them. Those within 0.3 eV can differ, since a flatter band nearby can outweigh that state.", "The rest of the states lies in shells that aren't named, such as most elements' outer s, or in no orbital, as between the atoms. Most metals' empty p shells aren't projected on, so their neighbours' counts and shares take in part of that weight.", "The empty d shell of Ca is projected on for the shares, and not for the counts.", "The d shells of Ca and Y are wide enough to take in part of the neighbours' states, so their weight in the filled states can be too high.", "The remaining notes are on the crystal's structure and ground state.", "r²SCAN can choose the wrong magnetic order, or give one to a crystal that really has none."], "caution": "The crystal's structure or ground state is in some doubt; see the notes after the results.", "values": {"filled_shells": {"Y 4d": {"electrons_per_atom": 1.3, "centre_eV": -3.1, "lower_mark_eV": -5.3, "upper_mark_eV": -1.3}, "Ru 4d": {"electrons_per_atom": 5.5, "centre_eV": -4.18, "lower_mark_eV": -5.6, "upper_mark_eV": -0.3}, "O 2p": {"electrons_per_atom": 5.0, "centre_eV": -2.55, "lower_mark_eV": -5.0, "upper_mark_eV": -1.0}}, "shares_within_0.3_eV_of_the_valence_band_top_percent": {"O 2p": 57, "Ru 4d": 37, "Ca 3d": 2, "Y 4d": 1, "the rest": 3}, "shares_within_0.3_eV_of_the_conduction_band_bottom_percent": {"Ru 4d": 66, "O 2p": 22, "Y 4d": 7, "Ca 3d": 2, "the rest": 2}, "shares_of_the_highest_filled_state_percent": {"O 2p": 58, "Ru 4d": 37, "Ca 3d": 2, "Y 4d": 1, "the rest": 2}, "shares_of_the_lowest_empty_state_percent": {"Ru 4d": 69, "O 2p": 17, "Y 4d": 10, "Ca 3d": 2, "the rest": 2}}, "structure": {"cell": {"a": 5.54, "b": 5.765, "c": 9.664, "beta": 124.46}, "sites": [["Ca", "4e", 0.2653, 0.0569, 0.7486], ["Y", "2a", 0, 0, 0], ["Ru", "2d", 0.5, 0, 0.5], ["O", "4e", 0.159, 0.0442, 0.2686], ["O", "4e", 0.269, 0.6851, 0.0539], ["O", "4e", 0.3838, 0.2178, 0.0624]], "relaxed_in": "r²SCAN", "starting_structure": "a calculated one from the Alexandria database"}, "ground_state": {"method": "r²SCAN", "program": "our DFT code", "energy_above_hull_meV_per_atom": 8, "magnetic_order": "antiferromagnetic"}, "notes_on_the_results": {"notes": ["The remaining notes are on the crystal's structure and ground state.", "Without a U, the gap in r²SCAN of a compound with moments on an open d shell can be several times too narrow.", "The ground state leaves out spin–orbit coupling, which is strong on Ru, and can change or remove the moments, and with them the order and any gap."]}, "run_times": {"this_property": ["Our DFT code, r²SCAN single point with density of states, 2 runs (40 atoms, 4×4×4 k-mesh, 7×7×7 k-mesh for the density of states, spin-polarised): 4.9 to 5.3 min each on 16 vCPUs (AMD EPYC).", "Of these, the runs added for the analysis of the shells (methods run: r²SCAN) used 86 vCPU-minutes.", "Of these, the runs added for the analysis of the band edges (methods run: r²SCAN) used 79 vCPU-minutes.", "A calculation may also rest on runs that weren't added for it."]}}